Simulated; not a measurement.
{"material": "amorphous Sm₀.₆Lu₀.₄O₁.₀₉N₀.₂₇ on 4H-SiC", "family": "amorphous insulators on GaN and silicon carbide", "design": {"channel": "4H-SiC", "host": "Sm", "guest": "Lu", "share": 0.4, "nitrogen": 0.2}, "what": "one cell of amorphous Sm₀.₆Lu₀.₄O₁.₀₉N₀.₂₇", "formula": "Lu17Sm25N12O45", "method": "Quenched from the melt with the learned potential PET-MAD, which also gave the vibrations, and relaxed with its cell in r²SCAN (our DFT code). The gap with vibrations is from one snapshot, so its difference from the gap at rest is noisy. A gap is at Γ. It passes over one filled level for every 20 anions, and up to as many empty ones that are spread over fewer than ten atoms. The optical permittivity is from r²SCAN in VASP.", "check_against_measurements": {"summary": "Barriers for holes were compared with 18 photoemission values from three groups, mostly of simple oxides on GaN. A change of insulator within one group's values was 0.63 eV off, against 1.03 eV for predicting no change, but among the metal oxides alone it was hardly better than predicting no change. Barriers for electrons failed the same check (1.6 eV off, no better than no change), and oxynitrides, the interface's own dipole and the other properties are unchecked.", "properties": {"barrier for holes": {"bar": "missed, with an error in a change of 0.63 eV, where 0.5 was allowed and predicting no change gives 1.03", "least_change_taken_as_resolved": "0.65 eV"}}, "failed": {"barrier for electrons": "an error in a change of 1.63 eV, against a bar of 0.50 and 1.60 for predicting no change"}}, "known_limit": "Against 12 measured cases on GaN and SiC, ten of this method's conduction edges were within about 0.8 eV, as often high as low. MgO's was about 3 eV too low, and that of an oxide of Al and Ti 1.5 eV too high. So a change in the barrier for electrons between insulators was no better than predicting none. Where our DFT code holds a lanthanide's 4f shell in the core, it uses pslibrary's PAW files with an added f projector. That projector was set by agreement with VASP, so a repeat in VASP isn't wholly independent.", "caveats": ["The learned potential treated Sm as Y. DFT has Sm with its 4f shell in the core, so the edges leave out any 4f levels.", "By our own rule, a cell is partly crystallised if its cations' strongest Bragg peak is over half a perfect crystal's. Glassy ones have 0.15 to 0.4 of it, and some lie between.", "The hybrid's gaps of these glasses can miss those of real films by about 2 eV either way. Silica's is 9.9 eV against a measured 8.9 (Afanas'ev and Stesmans, 2000), and MgO's barriers on GaN are 2.3 eV for holes and 0.1 for electrons, against a measured 1.2 and 2.8 (Supardan and colleagues, 2019)."], "quench_ps": 13.8, "partly_crystallised": true, "density_g_cm3": 7.896, "optical_permittivity_zz": 4.495, "gap_ev": {"r2scan": 2.236, "hse06": 3.001, "dielectric_dependent_pbe0": 3.518, "dielectric_dependent_pbe0_with_vibrations": 3.121}, "cations": {"Lu": {"anions_around": 5.529, "median_bond_angstrom": 2.237}, "Sm": {"anions_around": 6.12, "median_bond_angstrom": 2.367}}, "largest_force_left_ev_angstrom": 0.049, "structure_from_learned_potential": {"lattice_angstrom": [[11.486, 0.0, 0.0], [0.0, 11.486, 0.0], [0.0, 0.0, 11.486]], "sites_fractional": [["Lu", 0.7955, 0.9804, 0.189], ["Lu", 0.4424, 0.647, 0.4451], ["Lu", 0.5938, 0.3929, 0.8838], ["Sm", 0.9765, 0.9946, 0.4032], ["Sm", 0.2532, 0.4737, 0.9289], ["O", 0.0727, 0.6704, 0.5816], ["O", 0.7657, 0.332, 0.5694], ["Lu", 0.1653, 0.2152, 0.4663], ["O", 0.5632, 0.3352, 0.0574], ["O", 0.5291, 0.0956, 0.6585], ["O", 0.6381, 0.7987, 0.8517], ["N", 0.1477, 0.8549, 0.8149], ["O", 0.1922, 0.108, 0.0204], ["Lu", 0.9378, 0.4874, 0.3155], ["O", 0.1105, 0.8747, 0.331], ["O", 0.874, 0.5927, 0.1612], ["O", 0.0547, 0.4101, 0.2005], ["O", 0.5617, 0.3284, 0.3058], ["Sm", 0.8373, 0.453, 0.743], ["N", 0.9283, 0.068, 0.0922], ["Sm", 0.2103, 0.5252, 0.2079], ["O", 0.3523, 0.8099, 0.5064], ["Lu", 0.489, 0.4576, 0.1706], ["O", 0.8083, 0.3551, 0.326], ["Sm", 0.3675, 0.2021, 0.6836], ["N", 0.1292, 0.854, 0.087], ["Sm", 0.6305, 0.6789, 0.677], ["Sm", 0.7203, 0.6956, 0.2395], ["O", 0.8268, 0.6747, 0.6611], ["O", 0.8258, 0.1032, 0.3466], ["Sm", 0.5511, 0.9652, 0.8016], ["O", 0.4452, 0.679, 0.7407], ["O", 0.4338, 0.4905, 0.8664], ["Sm", 0.7755, 0.7023, 0.9506], ["N", 0.5536, 0.594, 0.2959], ["Sm", 0.7083, 0.2581, 0.1844], ["Sm", 0.9974, 0.9384, 0.9725], ["Sm", 0.4497, 0.9697, 0.5404], ["O", 0.3312, 0.3553, 0.1933], ["N", 0.9421, 0.8997, 0.5802], ["Sm", 0.4058, 0.2143, 0.3218], ["O", 0.8523, 0.8208, 0.0878], ["O", 0.8683, 0.8306, 0.3232], ["Sm", 0.4148, 0.4834, 0.6729], ["Lu", 0.2732, 0.9896, 0.8764], ["Lu", 0.1053, 0.2493, 0.8294], ["Sm", 0.3578, 0.2112, 0.035], ["O", 0.8919, 0.8284, 0.8487], ["Sm", 0.793, 0.8974, 0.7016], ["O", 0.3776, 0.9276, 0.7249], ["N", 0.5541, 0.5472, 0.5579], ["Lu", 0.0583, 0.0074, 0.6903], ["O", 0.3136, 0.671, 0.3014], ["O", 0.6185, 0.8646, 0.614], ["O", 0.9806, 0.0965, 0.8331], ["O", 0.0666, 0.6273, 0.3282], ["O", 0.5923, 0.8526, 0.2116], ["Sm", 0.1882, 0.7372, 0.4269], ["Sm", 0.8104, 0.1551, 0.9422], ["Sm", 0.205, 0.9993, 0.2028], ["N", 0.6764, 0.0891, 0.0889], ["N", 0.3421, 0.1312, 0.4885], ["O", 0.4001, 0.8221, 0.0044], ["O", 0.2667, 0.3488, 0.607], ["O", 0.617, 0.6521, 0.0667], ["Lu", 0.4525, 0.7203, 0.1759], ["Sm", 0.6605, 0.4571, 0.4234], ["Lu", 0.9618, 0.4734, 0.0371], ["Sm", 0.9053, 0.725, 0.492], ["O", 0.4424, 0.0675, 0.9289], ["N", 0.1123, 0.1398, 0.3036], ["O", 0.2934, 0.5874, 0.5499], ["O", 0.7978, 0.5945, 0.3992], ["N", 0.392, 0.0814, 0.1884], ["O", 0.1121, 0.5997, 0.06], ["O", 0.8581, 0.3109, 0.0716], ["O", 0.1968, 0.61, 0.8073], ["O", 0.6674, 0.5579, 0.8331], ["Lu", 0.8856, 0.2511, 0.4556], ["Lu", 0.5209, 0.9854, 0.0963], ["Lu", 0.497, 0.6602, 0.9212], ["Sm", 0.1286, 0.4773, 0.5946], ["N", 0.752, 0.3076, 0.8269], ["O", 0.0232, 0.1325, 0.546], ["O", 0.2936, 0.2938, 0.8651], ["O", 0.7261, 0.0569, 0.7839], ["N", 0.3569, 0.5854, 0.0708], ["O", 0.0969, 0.3518, 0.9805], ["Lu", 0.2211, 0.7357, 0.986], ["Lu", 0.0021, 0.7554, 0.1934], ["O", 0.2082, 0.1079, 0.7467], ["Lu", 0.6716, 0.2165, 0.6843], ["Sm", 0.0392, 0.2213, 0.1356], ["Sm", 0.0128, 0.7039, 0.7683], ["Sm", 0.2879, 0.7555, 0.6906], ["O", 0.0348, 0.378, 0.4584], ["O", 0.9129, 0.5749, 0.8834], ["O", 0.5204, 0.3224, 0.7207], ["O", 0.0236, 0.3915, 0.7296]]}, "structure_after_r2scan": {"lattice_angstrom": [[11.673, -0.247, -0.335], [-0.247, 11.644, 0.211], [-0.335, 0.211, 11.81]], "sites_fractional": [["Lu", 0.8177, 0.9849, 0.1807], ["Lu", 0.4302, 0.638, 0.4606], ["Lu", 0.6101, 0.4041, 0.901], ["Sm", 0.9771, 0.9926, 0.4059], ["Sm", 0.2486, 0.4677, 0.9395], ["O", 0.0767, 0.6712, 0.5842], ["O", 0.7673, 0.3148, 0.5824], ["Lu", 0.1758, 0.2245, 0.4679], ["O", 0.5597, 0.3252, 0.0598], ["O", 0.5372, 0.1001, 0.6556], ["O", 0.6316, 0.7878, 0.8781], ["N", 0.1359, 0.8619, 0.8094], ["O", 0.2025, 0.0921, 0.9907], ["Lu", 0.9244, 0.4945, 0.3097], ["O", 0.109, 0.8876, 0.325], ["O", 0.8792, 0.5997, 0.148], ["O", 0.0444, 0.4252, 0.2097], ["O", 0.5467, 0.3451, 0.2947], ["Sm", 0.8495, 0.4499, 0.744], ["N", 0.9554, 0.0646, 0.0921], ["Sm", 0.2174, 0.5132, 0.2082], ["O", 0.3684, 0.8038, 0.5034], ["Lu", 0.4968, 0.4727, 0.1494], ["O", 0.7979, 0.3592, 0.343], ["Sm", 0.3697, 0.1933, 0.6804], ["N", 0.1279, 0.8366, 0.0862], ["Sm", 0.6424, 0.6772, 0.6851], ["Sm", 0.7041, 0.6944, 0.2248], ["O", 0.8333, 0.6363, 0.6451], ["O", 0.8482, 0.1204, 0.3309], ["Sm", 0.5482, 0.9493, 0.8041], ["O", 0.4568, 0.6697, 0.7494], ["O", 0.4416, 0.4892, 0.9], ["Sm", 0.7836, 0.6869, 0.9573], ["N", 0.5316, 0.6035, 0.2995], ["Sm", 0.7008, 0.2575, 0.1971], ["Sm", 0.9997, 0.9314, 0.9613], ["Sm", 0.4542, 0.9793, 0.5319], ["O", 0.3282, 0.3723, 0.1376], ["N", 0.9432, 0.8958, 0.5768], ["Sm", 0.3803, 0.2162, 0.3062], ["O", 0.8531, 0.8303, 0.0835], ["O", 0.8605, 0.84, 0.3154], ["Sm", 0.4159, 0.4803, 0.695], ["Lu", 0.2787, 0.9812, 0.8698], ["Lu", 0.1072, 0.2299, 0.8448], ["Sm", 0.3789, 0.2178, 0.0143], ["O", 0.8783, 0.8177, 0.8371], ["Sm", 0.8043, 0.9354, 0.7055], ["O", 0.3708, 0.9455, 0.7028], ["N", 0.5496, 0.5415, 0.5684], ["Lu", 0.0681, 0.0046, 0.6844], ["O", 0.2913, 0.6558, 0.3217], ["O", 0.6296, 0.8738, 0.6357], ["O", 0.9707, 0.0773, 0.8079], ["O", 0.0321, 0.6461, 0.3474], ["O", 0.5701, 0.8345, 0.1738], ["Sm", 0.1826, 0.7451, 0.4359], ["Sm", 0.8139, 0.1617, 0.9543], ["Sm", 0.1996, 0.0072, 0.1794], ["N", 0.6886, 0.0868, 0.0974], ["N", 0.3444, 0.1373, 0.4881], ["O", 0.3722, 0.8185, 0.9135], ["O", 0.2687, 0.3465, 0.5936], ["O", 0.6257, 0.5961, 0.0641], ["Lu", 0.4223, 0.7266, 0.2101], ["Sm", 0.6472, 0.4577, 0.4268], ["Lu", 0.963, 0.4705, 0.0382], ["Sm", 0.9008, 0.7171, 0.4861], ["O", 0.452, 0.0619, 0.9276], ["N", 0.1743, 0.1789, 0.2909], ["O", 0.2923, 0.5893, 0.5703], ["O", 0.7829, 0.5942, 0.3793], ["N", 0.3983, 0.0768, 0.1818], ["O", 0.1262, 0.5715, 0.0486], ["O", 0.8488, 0.3164, 0.0931], ["O", 0.1992, 0.6153, 0.8164], ["O", 0.6865, 0.5556, 0.8294], ["Lu", 0.8848, 0.2556, 0.4669], ["Lu", 0.5284, 0.9944, 0.0934], ["Lu", 0.4907, 0.6701, 0.9353], ["Sm", 0.1264, 0.4719, 0.6003], ["N", 0.7569, 0.3154, 0.8446], ["O", 0.032, 0.1337, 0.532], ["O", 0.2826, 0.3001, 0.8586], ["O", 0.7165, 0.066, 0.8059], ["N", 0.3598, 0.6204, 0.0786], ["O", 0.0775, 0.3317, 0.9891], ["Lu", 0.2159, 0.7278, 0.9814], ["Lu", 0.9932, 0.7651, 0.2001], ["O", 0.2074, 0.11, 0.7458], ["Lu", 0.6658, 0.2247, 0.7068], ["Sm", 0.032, 0.2354, 0.1588], ["Sm", 0.0098, 0.7053, 0.7595], ["Sm", 0.2975, 0.7549, 0.7042], ["O", 0.0254, 0.3817, 0.4572], ["O", 0.9243, 0.5724, 0.8864], ["O", 0.5208, 0.3195, 0.752], ["O", 0.0353, 0.3771, 0.7397]]}, "run_times": ["r²SCAN and HSE06 on the channel's crystal in our DFT code (8 atoms): 8 s on 16 vCPUs (Intel Xeon).", "melt, quench and vibrations of the glass with PET-MAD, 6 runs (99 atoms): 1,732 to 2,058 s each on 4 vCPUs (AMD EPYC).", "r²SCAN relaxation of the glass in our DFT code, 6 runs (99 atoms): 402 to 1,537 s each on 16 vCPUs (Intel Xeon).", "levels of the glass in our DFT code, once with HSE06 and twice with dielectric-dependent PBE0, 6 runs (99 atoms): 718 to 1,061 s each on 16 vCPUs (Intel Xeon).", "melt and quench of the insulator on the channel with PET-MAD, 10 runs (273 atoms): 756 to 3,607 s each on 16 vCPUs (AMD EPYC, Intel Xeon).", "r²SCAN relaxation of the stack in our DFT code, 10 runs (369 atoms): 290 to 799 s each on 16 vCPUs (Intel Xeon)."]}